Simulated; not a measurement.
{"step": "EtCpH* → (EtCp)* + H*", "abbreviations": {"EtCpH": "1-ethylcyclopentadiene, C7H10", "EtCp": "ethylcyclopentadienyl, C7H9"}, "face": "CoSi₂(110)", "about": "Part of a network of reactions for the thermal atomic layer deposition of CoSi2 on itself. The slab was cut from the crystal at rev-vdW-DF2's lattice (a = 5.349 Å), and is 7.6 Å thick, with its lowest 60% of atoms held and Co and Si outermost. In rev-vdW-DF2 its surface energy is 16% above that of the lowest face that was tried, (111), at chemical potentials midway between those of the film's equilibria with its two neighbouring solids. In rev-vdW-DF2's tests of this slab with Cl, CO and an adatom, a finer k-mesh than the energies' moved an energy of adsorption by up to 0.03 eV (1.8%), a wider cell (where the site was the same) by 0.02 eV (1.3%), and more held layers by 0.03 eV (1.8%), where the percentages are of those energies' mean size.", "method": "Plane-wave PAW DFT in our DFT code. rev-vdW-DF2 made the structures and vibrations, from starts that learned potentials proposed, and r²SCAN+rVV10, optB88-vdW and RPBE are single points on those structures. optB88-vdW is close kin to rev-vdW-DF2, so their agreement shows little, and RPBE has no dispersion, so it binds large fragments too weakly. A star marks what is adsorbed. Each fragment is alone in its cell on a clean face, where a film that grows is crowded and rough. Energies are electronic, with no zero-point energy unless they say so. The slab is Co30Si60, with its lowest 54 atoms held, in a cell of 1.21 nm² by 25 Å, with a dipole correction. Its k-mesh is 2×2 shifted for structures and 3×3 shifted for energies, which are extrapolated from a Gaussian smearing of 0.2 eV. Each energy had a search for lower electronic states. rev-vdW-DF2's also tested for a magnet, and the other methods have spin only where it found one. Wavenumbers are with the slab held still, so by the reduced mass the stretch of a bond to one of its atoms is too low, by up to about half where that atom is much the lighter. Reactants and products are each at their lowest found, and apart, from runs that aren't among those timed here. Free molecules and solids were relaxed in rev-vdW-DF2 too, in cells and meshes of their own, and each method has one cutoff for them and the slab. Atoms count as bonded within 1.22 times the sum of their covalent radii plus 0.1 Å, and hollows of different stacking aren't told apart.", "search": "The learned potential PET-MAD began 18 scans and 40 guesses with the bonds half made, and refined the lowest, which it also tried at 24 other places. Another learned potential climbed from 32 copies of the lowest tops. DFT tried 3 of the lowest paths, and a lower one may exist. Moves between sites and conformers are taken to be faster than the step. One calculator jumped between all these structures, which is the likely cause of any warning on its trajectory's energy.", "known_errors": ["Against 15 barriers of small molecules on Ru, Rh, Ir and NiAl, derived from measurements (three are those of functionals that match molecular beams, one of them RPBE), the mean absolute error was 0.41 eV (46% of the mean size) in rev-vdW-DF2, 0.50 (55%) in r²SCAN+rVV10, 0.35 (39%) in optB88-vdW and 0.16 (18%) in RPBE. On average rev-vdW-DF2 put the 7 from the gas 0.56 eV (77%) too low, the 5 splittings on the surface 0.29 eV (31%) too low and the 3 recombinations 0.28 eV (22%) too high. In rev-vdW-DF2, 29 differences between them of over 0.2 eV (0.87 on average) were 58% off, and 86% had the right sign. So rev-vdW-DF2 missed our pass mark (0.2 eV and 25%, with differences under 50% off and 85% right in sign). RPBE met it. Trends between faces are barely tested. No measured case had a halogen, a precursor or a large ligand, or was on Mo or a silicide.", "A random 162 steps were searched again on PET-MAD alone, about three times as hard and from another seed. In rev-vdW-DF2 its top was over 0.1 eV lower (about 14% of a typical barrier) in 24, and that much higher in 11. Only 10 of the lower ones were converged saddles that lead to the products, and those were at most 0.5 eV lower.", "As a test of the program alone, VASP made r²SCAN+rVV10 single points on the same structures for 1099 steps of smaller fragments without spin. Its barriers differed from our DFT code's by a mean 0.004 eV (0.6% of their mean size), and by at most 0.03."], "outcome": "The top is a saddle that was converged on DFT's forces, with a negative curvature along its mode. DFT relaxations from its two sides gave the structures before and after it. Those could stop at 0.05 eV/Å, so either may be a shelf and no true minimum.", "top_above_the_reactants_eV": {"rev-vdW-DF2": 0.78, "r²SCAN+rVV10": 0.79, "optB88-vdW": 0.88, "RPBE": 0.83, "range": "0.10 eV, 12% of their mean size (0.10 eV without RPBE)"}, "top_above_the_free_molecule_eV": {"rev-vdW-DF2": -0.82, "r²SCAN+rVV10": -1.14, "optB88-vdW": -0.73, "RPBE": 0.99, "range": "2.13 eV, 232% of their mean size (0.41 eV without RPBE)", "signs": "differ, but only by RPBE's"}, "reaction_energy_eV": {"rev-vdW-DF2": 0.28, "r²SCAN+rVV10": 0.23, "optB88-vdW": 0.37, "RPBE": -0.1, "range": "0.47 eV, 192% of their mean size (0.14 eV without RPBE)", "signs": "differ, but only by RPBE's"}, "rates": {"about": "By transition-state theory, at kT/h over the highest in free energy of the top and the two sides, with no tunnelling, diffusion or count of equivalent paths. Where two fragments meet, a constant is per site, and is to be multiplied by both coverages. The adsorbate's atoms vibrate harmonically on a rigid slab, with imaginary modes and those under 50 cm⁻¹ raised to that, which understates the entropy of what is loosely bound.", "°C": [200, 300, 400], "forward": {"rev-vdW-DF2_zero_point_change_to_the_top_eV": -0.16, "rev-vdW-DF2_prefactor_over_the_top_at_300_°C_per_s": "1.2e+13", "log10_rate_constant_per_s": {"rev-vdW-DF2": [6.3, 7.6, 8.5], "r²SCAN+rVV10": [6.3, 7.5, 8.4], "optB88-vdW": [5.3, 6.7, 7.7], "RPBE": [5.8, 7.1, 8.1], "range": [1.0, 0.9, 0.8], "range_without_RPBE": [1.0, 0.9, 0.8]}}, "backward": {"rev-vdW-DF2_zero_point_change_to_the_top_eV": -0.03, "rev-vdW-DF2_prefactor_over_the_top_at_300_°C_per_s": "2.5e+11", "log10_rate_constant_per_s": {"rev-vdW-DF2": [6.4, 7.3, 7.9], "r²SCAN+rVV10": [5.8, 6.8, 7.4], "optB88-vdW": [6.3, 7.2, 7.8], "RPBE": [1.8, 3.5, 4.6], "range": [4.6, 3.8, 3.3], "range_without_RPBE": [0.6, 0.5, 0.5]}}, "from_the_gas": {"about": "Of an ideal gas that is trapped at every collision, and then either leaves or takes this step, on 15 sites a nm².", "collisions_per_site_and_s_at_10_Pa": [8300.0, 7600.0, 7000.0], "log10_chance_per_collision": {"rev-vdW-DF2": [0.0, 0.0, -0.2], "r²SCAN+rVV10": [0.0, 0.0, 0.0], "optB88-vdW": [0.0, -0.1, -0.6], "RPBE": [-16.3, -14.6, -13.3], "range": [16.3, 14.6, 13.3], "range_without_RPBE": [0.0, 0.1, 0.6]}}}, "in_rev-vdW-DF2": {"apart": {"EtCpH*": "C to 1 Si (×4)", "(EtCp)*": "C to 1 Co and 1 Si (×2); C to 1 Co", "H*": "H to 1 Co and 1 Si"}, "along_the_path": {"before": {"eV_against_the_top_on_the_structures_mesh": -0.78, "parting_C15–H16_Å": 1.12, "bonded": "C to 1 Si (×4)"}, "top": {"eV_against_the_top_on_the_structures_mesh": 0.0, "parting_C15–H16_Å": 1.7, "bonded": "C to 1 Si (×4); C to 1 Co; H to 1 Co"}, "after": {"eV_against_the_top_on_the_structures_mesh": -0.43, "parting_C15–H16_Å": 2.62, "bonded": "C to 1 Si (×4); C to 1 Co; H to 1 Co and 1 Si"}}, "at_the_top": {"bonds_to_the_slab_Å": {"C8–Si(s)": [1.96], "C9–Si(s)": [1.96], "C11–Si(s)": [1.97], "C13–Si(s)": [1.94], "C15–Co(s)": [2.15], "H16–Co(s)": [1.5]}, "own_bonds_Å": {"C1–C5": 1.52, "C5–C8": 1.53, "C8–C9": 1.55, "C9–C11": 1.58, "C11–C13": 1.54, "C8–C15": 1.53, "C13–C15": 1.53}, "bader_charge_e": -2.33, "bader_charges_e": {"C1": 0.02, "C5": 0.06, "C8": -0.53, "C9": -0.58, "C11": -0.57, "C13": -0.56, "C15": -0.12}, "work_function_eV": {"clean": 5.09, "with_it": 4.35}, "d_band_centre_of_the_bonded_atoms_when_clean_eV": -1.17, "largest_move_of_a_slab_atom_Å": 0.56, "wavenumbers_cm-1": "853i 95 122 164 202 234 272 300 341 366 417 461 497 558 606 676 701 749 809 854 901 925 981 993 1013 1033 1051 1060 1079 1098 1124 1164 1197 1215 1241 1255 1305 1343 1388 1420 1428 1991 2751 2881 2906 2929 2929 2937 2955 2963 3010", "structure_Å": "C1 0.00 0.00 3.02; H2 0.50 0.96 3.22; H3 0.21 -0.68 3.87; H4 0.50 -0.45 2.13; C5 -1.50 0.15 2.80; H6 -1.97 0.49 3.74; H7 -1.93 -0.84 2.58; C8 -1.94 1.12 1.70; C9 -3.48 1.11 1.53; H10 -3.93 0.60 2.39; C11 -3.98 2.61 1.53; H12 -4.62 2.76 2.42; C13 -2.72 3.49 1.63; H14 -2.81 4.27 2.41; C15 -1.52 2.58 1.90; H16 0.13 2.81 1.51; H17 -1.07 2.75 2.89; Si(s) -1.12 0.76 -0.05; Si(s) -3.95 0.00 -0.01; Si(s) -5.08 3.19 0.00; Si(s) -2.37 4.39 -0.06; Co(s) -0.40 3.04 0.12"}}, "notes": ["In RPBE the reactant lies above the free molecule at this structure, so that method's rates here mean little.", "No barrier was sought between the gas and its adsorbed state."], "run_times": ["a search for a fragment's poses with the learned potential PET-MAD (107 atoms): 885 s on 16 vCPUs (AMD EPYC).", "a search for a step's saddles with the learned potential PET-MAD (107 atoms): 763 s on 16 vCPUs (Intel Xeon).", "rev-vdW-DF2 search for a saddle and its ends in our DFT code, with the learned potential PET-MAD choosing the steps, 2 runs (107 atoms): 433 to 1,107 s each on 16 vCPUs (AMD EPYC, Intel Xeon).", "rev-vdW-DF2 relaxation of a slab in our DFT code (90 atoms): 25 s on 16 vCPUs (AMD EPYC).", "rev-vdW-DF2 single point on a slab in our DFT code, with a search for lower electronic states, 3 runs (90 to 107 atoms): 59 to 470 s each on 16 vCPUs (AMD EPYC, Intel Xeon).", "r²SCAN+rVV10 single point on a slab in our DFT code, with a search for lower electronic states, 2 runs (90 to 107 atoms): 132 to 200 s each on 16 vCPUs (AMD EPYC).", "optB88-vdW single point on a slab in our DFT code, with a search for lower electronic states, 2 runs (90 to 107 atoms): 70 to 154 s each on 16 vCPUs (AMD EPYC, Intel Xeon).", "RPBE single point on a slab in our DFT code, with a search for lower electronic states, 2 runs (90 to 107 atoms): 38 to 57 s each on 16 vCPUs (AMD EPYC).", "searches for saddles and their ends with a learned potential, and not DFT (107 atoms): 25 s on one shared H100.", "rev-vdW-DF2 force constants of an adsorbate by finite differences in our DFT code, 3 runs (107 atoms): 758 to 1,416 s each on 16 vCPUs (AMD EPYC, Intel Xeon)."]}